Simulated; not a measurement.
{"formula": "NaLiHSiB3O8", "space_group": "P2_1/c", "property": "the elastic constants, and the bulk, shear and Young's moduli", "method": {"name": "small strains, starting from the crystal as relaxed in PBE+D3", "program": "our DFT code", "run_in": "PBE+D3", "as_run": ["Our DFT code strained the relaxed crystal, in PBE+D3."], "in_general": "The cell is strained slightly along each independent direction, its atoms are relaxed, and the elastic constants are read from the stresses, in the ground state's own method and magnetic order. The moduli are Hill's means for a dense polycrystal at 0 K. They say how a perfect crystal gives at first, and nothing of when it yields or breaks. Our DFT code, VASP or ABINIT gives the forces and stresses, and our own scripts fit the constants to them. Outside our DFT code they also relax the atoms, and they correct VASP's stress for its cutoff."}, "notes": ["Our DFT code strained the relaxed crystal, in PBE+D3."], "structure": {"cell": {"a": 6.763, "b": 13.859, "c": 7.689, "beta": 124.16}, "sites": [["Na", "4e", 0.025, 0.008, 0.2407], ["Li", "4e", 0.4584, 0.1993, 0.1275], ["H", "4e", 0.3058, 0.6151, 0.0512], ["Si", "4e", 0.0446, 0.7472, 0.7093], ["B", "4e", 0.2317, 0.1512, 0.6827], ["B", "4e", 0.3198, 0.6496, 0.5839], ["B", "4e", 0.4625, 0.0048, 0.7136], ["O", "4e", 0.0259, 0.1527, 0.7051], ["O", "4e", 0.125, 0.6577, 0.3605], ["O", "4e", 0.1866, 0.2229, 0.5213], ["O", "4e", 0.2466, 0.0514, 0.6155], ["O", "4e", 0.2773, 0.715, 0.7112], ["O", "4e", 0.3188, 0.5456, 0.6449], ["O", "4e", 0.4518, 0.1729, 0.8821], ["O", "4e", 0.4649, 0.5923, 0.165]], "relaxed_in": "PBE+D3", "starting_structure": "a measured one from the Crystallography Open Database"}, "values": {"bulk_modulus_in_GPa": 62, "shear_modulus_in_GPa": 36, "Young's_modulus_in_GPa": 91}, "notes_on_the_results": {"notes": ["Elastic constants in GPa (atoms relaxed under strains of about 1%, x along a and y in the plane of a and b): C₁₁ = 127, C₁₂ = 35.8, C₁₃ = 16.4, C₂₂ = 115, C₂₃ = 47.0, C₃₃ = 131, C₄₄ = 33.3, C₅₅ = 41.7, C₆₆ = 29.5, C₁₅ = 5.5, C₂₅ = 4.1, C₃₅ = 17.0, C₄₆ = 12.8.", "A polycrystal, by Hill's mean: bulk modulus 62.4 GPa, shear modulus 36.3 GPa, Young's modulus 91.2 GPa, Poisson's ratio 0.26."]}, "run_times": {"this_calculation": ["Our DFT code, PBE+D3 relaxation in a fixed cell for the elastic constants, 9 runs (60 atoms, 40 k-points): from 22 s (3 steps) to 2.3 min (7 steps) on 16 vCPUs, summing to 10 min."]}}